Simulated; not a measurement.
{"formula": "RhGeS3", "space_group": "P2_1/m", "property": "plasma frequency and Fermi velocity", "method": {"name": "r²SCAN+rVV10", "program": "The DFT code and BoltzTraP2 26.3.1", "known_error": "In our tests on 28 metals, its plasma frequencies missed the measured ones by 13% in the median and were mostly too high, most of all in the magnets Fe and FeSn, at 1.7 and 2.6 times the measured."}, "notes": ["BoltzTraP2 interpolated the bands from 308 irreducible k-points. The sums over the Fermi surface are at 300 K, without spin–orbit coupling. The plasma frequency is Drude's, unscreened. All electrons are taken to have one mean free path λ, which isn't calculated. Correlations that make electrons heavier are left out."], "values": {"plasma_frequency_eV": 1.94, "rms_fermi_velocity_1e5_m_per_s": 2.73, "resistivity_times_mean_free_path_1e-16_ohm_m2": 39.5, "lowest_plasma_frequency_eV": 1.48, "highest_plasma_frequency_eV": 2.41, "resistivity_times_mean_free_path_along_best_axis_1e-16_ohm_m2": 27.5, "resistivity_times_mean_free_path_along_worst_axis_1e-16_ohm_m2": 57.4}, "structure": {"cell": {"a": 6.081, "b": 3.501, "c": 8.617, "beta": 90.69}, "sites": [["Rh", "2e", 0.0794, 0.25, 0.1722], ["Ge", "2e", 0.4161, 0.25, 0.8002], ["S", "2e", 0.0765, 0.25, 0.6804], ["S", "2e", 0.4049, 0.25, 0.3276], ["S", "2e", 0.7796, 0.25, 0.9883]], "relaxed_in": "r²SCAN+rVV10", "starting_structure": "a calculated one from the Alexandria database"}, "ground_state": {"method": "r²SCAN+rVV10", "program": "dft", "energy_above_hull_meV_per_atom": 71, "magnetic_order": "none"}, "notes_on_the_results": {"notes": ["The plasma frequency is 2.41 eV along b, 1.81 at 4° from a and 1.48 at 4° from the normal to the ab plane, with a root mean square of 1.94. On their own k-mesh, these sums have 0.35 states per eV and atom at the Fermi level.", "The resistivity times λ is 27.5 × 10⁻¹⁶ Ω m² along b, 45.3 at 23° from a and 57.4 at 12° from [101], with a harmonic mean of 39.5."]}, "run_times": {"this_property": ["r²SCAN+rVV10 single point with band energies, 3 runs (10 atoms, 240 k-points): from 9 s (bands at 116 k-points) to 12 s (bands at 320 k-points) on 16 vCPUs (AMD EPYC), summing to 31 s.", "BoltzTraP2, band interpolation and Boltzmann transport, 2 runs (10 atoms, 2 bands): 3 s (116 irreducible k-points) and 3 s (308 irreducible k-points) on 4 vCPUs (AMD EPYC).", "Together these used 8.7 vCPU-minutes."]}}